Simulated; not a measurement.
{"formula": "C6H6N4", "space_group": "P2_1/c", "property": "spin–orbit splittings at the band edges", "method": {"name": "r²SCAN with spin–orbit coupling", "program": "dft", "known_error": "In our tests on 11 semiconductors with no atom heavier than tellurium, r²SCAN's split-off energies were typically 5% under the measured ones (in Carrier and Wei, arXiv:cond-mat/0403409), while its gaps are usually too narrow, and its spin splittings have had only one test against measurement (Sakano et al., arXiv:1205.3005)."}, "notes": ["The bands, and so the gap, were made self-consistent with spin–orbit coupling, with no atom moved.", "The crystal has an inversion, which with time reversal keeps every level twofold, so no band's spins are split.", "Coordinates of k are in the reciprocal axes of the conventional cell.", "The remaining notes are on the crystal's structure and ground state.", "In a crystal of molecules, the gap in r²SCAN+rVV10 was typically 35 to 45% narrower than by G₀W₀ in our tests."], "structure": {"cell": {"a": 4.806, "b": 9.78, "c": 6.839, "beta": 110.82}, "sites": [["C", "4e", 0.0625, 0.0628, 0.0525], ["C", "4e", 0.0843, 0.2241, 0.6352], ["C", "4e", 0.3467, 0.0879, 0.1903], ["H", "4e", 0.0258, 0.1188, 0.6487], ["H", "4e", 0.4549, 0.7277, 0.6557], ["H", "4e", 0.4605, 0.5232, 0.2489], ["N", "4e", 0.0999, 0.6823, 0.4798], ["N", "4e", 0.3557, 0.2236, 0.2405]], "relaxed_in": "r²SCAN+rVV10", "starting_structure": "a measured one from the Crystallography Open Database"}, "values": {"r²SCAN_gap_without_the_coupling_eV": 3.85, "r²SCAN_gap_with_the_coupling_eV": 3.85, "valence_top_at": "zone-boundary point k = (0.5, 0, 0)", "conduction_bottom_at": "near k = (0.3, 0.01, 0.15)", "valence_spin_splitting_meV": 0, "valence_spin_splitting_coefficient_α_eV_Å": 0, "conduction_spin_splitting_meV": 0, "conduction_spin_splitting_coefficient_α_eV_Å": 0}, "ground_state": {"method": "r²SCAN+rVV10", "program": "dft", "energy_above_hull_meV_per_atom": 161, "magnetic_order": "none"}, "notes_on_the_results": {"notes": ["Without the coupling, neither edge is a threefold level that lies clear of the other bands, so no split-off energy is given.", "The remaining notes are on the crystal's structure and ground state.", "Its volume ends 7% smaller than in the measured structure from which it began. The calculation leaves out thermal and zero-point expansion."]}, "run_times": {"this_property": ["r²SCAN single point (32 atoms, 40 k-points): 13 s on 4 vCPUs (AMD EPYC).", "r²SCAN single point (32 atoms, 144 k-points): 8 s on 16 vCPUs (AMD EPYC).", "r²SCAN single point with band energies, 3 runs (32 atoms, 40 k-points): from 4 s (bands at 10 k-points) to 11 s (bands at 90 k-points) on 16 vCPUs (AMD EPYC), summing to 21 s.", "r²SCAN+SOC single point with band energies (32 atoms, 40 k-points, with a search for the band edges over many further k-points): 18 s on 16 vCPUs (AMD EPYC).", "Together these used 13 vCPU-minutes."]}}